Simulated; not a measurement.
{"material": "amorphous Fe₇₉P₁₆Si₅", "nominal_atomic_percent": {"Fe": 79.0, "P": 16.0, "Si": 5.0}, "how_its_cells_were_made": "The learned potential PET-OMat-S 1.0 cooled 4 melts of about 100 atoms (starting temperature 1400 to 1700 K) at 15 to 19 K/ps, with its pressure corrected to DFT's, to 45% of their starting temperature, and then to 300 K in a few ps. VASP, in r²SCAN at one k-point, with collinear spin from a ferromagnetic start, then relaxed each glass's atoms and volume at 0 K. So fast a quench leaves more disorder than a real glass has, and the composition may really crystallise or unmix.", "cell": "Number 1 of 4. One cell's values scatter about the glass's.", "atoms_in_the_cell": {"Fe": 79, "P": 16, "Si": 5}, "structure": {"method": "A learned potential's quench, relaxed in r²SCAN by VASP.", "cubic_cell_side_angstrom": 10.621, "positions_angstrom": {"Fe": [[3.31, 6.98, 8.68], [10.12, 1.43, 7.97], [7.23, 4.13, 10.53], [7.56, 3.87, 5.15], [0.35, 5.7, 5.91], [6.65, 7.78, 1.92], [7.3, 9.28, 10.49], [9.43, 2.49, 4.25], [5.24, 0.45, 9.98], [8.26, 5.62, 8.11], [4.07, 2.42, 8.59], [9.61, 3.67, 6.5], [6.94, 7.05, 6.2], [7.38, 1.63, 0.5], [4.67, 9.6, 3.32], [9.21, 1.24, 2.16], [9.33, 7.64, 4.28], [5.22, 6.95, 4.05], [5.02, 7.64, 10.38], [9.45, 5.06, 10.13], [7.69, 9.46, 6.38], [0.44, 5.86, 8.33], [4.34, 6.81, 6.49], [1.32, 10.23, 7.28], [6.53, 3.83, 7.42], [9.5, 9.6, 8.56], [8.43, 3.73, 2.14], [9.75, 7.69, 7.09], [5.44, 4.03, 3.79], [8.49, 6.22, 1.63], [3.17, 8.22, 4.64], [9.83, 5.12, 3.73], [3.16, 10.6, 8.84], [3.5, 5.57, 0.52], [7.17, 6.51, 10.22], [8.42, 2.92, 8.72], [3.55, 3.26, 2.28], [0.57, 2.8, 2.59], [9.43, 7.67, 10.26], [1.12, 6.16, 0.02], [1.72, 5.07, 2.7], [7.26, 10.34, 2.23], [7.61, 8.16, 8.4], [1.11, 8.25, 8.77], [1.49, 3.52, 7.04], [5.37, 2.3, 5.77], [2.84, 5.41, 4.83], [2.91, 2.7, 4.73], [4.77, 3.18, 0.14], [0.1, 7.11, 2.04], [3.24, 9.84, 0.87], [1.61, 7.62, 6.44], [8.08, 1.58, 6.23], [9.49, 9.24, 2.29], [1.77, 9.18, 2.76], [5.13, 1.11, 1.8], [7.58, 0.4, 8.72], [5.36, 9.24, 8.19], [8.82, 10.61, 4.34], [7.18, 1.99, 3.48], [3.93, 3.97, 6.69], [9.81, 2.63, 0.2], [2.66, 0.97, 2.62], [0.9, 0.71, 1.06], [9.28, 10.55, 0.14], [5.22, 9.01, 5.75], [0.52, 9.25, 4.89], [6.3, 0.23, 4.66], [5.86, 5.5, 1.53], [0.77, 8.9, 0.5], [5.15, 4.94, 9.28], [2.57, 4.43, 9.14], [1.62, 1.94, 9.14], [2.61, 10.6, 4.91], [1.72, 3.47, 0.56], [7.41, 5.97, 3.79], [0.49, 1.45, 5.66], [7.15, 8.62, 4.11], [3.89, 7.69, 2.05]], "P": [[3.93, 5.5, 2.82], [5.61, 5.1, 5.67], [4.45, 1.31, 3.93], [2.67, 7.8, 0.03], [10.44, 4.75, 1.49], [5.8, 6.86, 8.31], [2.41, 5.61, 7.12], [6.18, 3.19, 1.84], [3.27, 8.98, 7.08], [0.06, 3.6, 8.82], [5.41, 9.54, 1.1], [6.06, 0.41, 6.93], [8.79, 5.81, 5.75], [6.27, 2.42, 9.2], [9.79, 10.28, 6.42], [0.69, 10.54, 9.5]], "Si": [[0.45, 0.48, 3.42], [1.15, 7.03, 4.1], [2.72, 1.54, 6.85], [3.17, 1.51, 0.29], [0.84, 3.74, 4.77]]}}, "density": {"method": "The volume that VASP's r²SCAN gave after the learned potential's quench.", "known_error": "Against 31 measured amorphous metals it was 3% high on average, and its root-mean-square error in a change was 9%.", "g_per_cm3": 7.0}}